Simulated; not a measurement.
{"formula": "Ce3(BO3)S3", "space_group": "P-1", "property": "magnetic ground state among collinear orders", "method": {"name": "r²SCAN", "program": "dft", "known_error": "On compounds of Ce, Yb and the actinides in our tests, it told rightly whether a magnet has a net moment or is an antiferromagnet in 29 of 41, and gave moments to 30 of 43 that have no magnetic order. Its competing phases and elements may have used any of our builds. Put on one zero, their energies agreed within 0.13 meV per atom in nine of ten, but about one magnetic run in fifty ended in another state."}, "notes": ["The moments are spins alone, and a site's is that within a sphere whose radius is about 0.4 of its atom's shortest bond.", "A label such as Ce1 counts that element's sites, in the structure's order.", "r²SCAN leaves the 4f electron of trivalent Ce at the Fermi level, which can make an insulator a metal. A partly filled 4f shell has several states in r²SCAN, and a calculation can end in one that is up to 0.1 eV per atom above the lowest.", "Beside the open 4f shell of trivalent Ce, Eu or Yb, the gap in r²SCAN usually opens at the 4f levels, and was 4 to 8 times too narrow in our tests on five oxides.", "The moment on Ce is the spin alone, without the orbital moment, which opposes the spin and is usually larger."], "caution": "Some of these results are doubtful; see the notes after them.", "structure": {"cell": {"a": 4.139, "b": 7.824, "c": 11.476, "alpha": 91.16, "beta": 91.44, "gamma": 90.42}, "sites": [["Ce", "2i", 0.2249, 0.2427, 0.0072], ["Ce", "2i", 0.2303, 0.6317, 0.6751], ["Ce", "2i", 0.2671, 0.1404, 0.6465], ["B", "2i", 0.391, 0.5592, 0.1505], ["O", "2i", 0.2647, 0.6245, 0.0491], ["O", "2i", 0.2812, 0.405, 0.1908], ["O", "2i", 0.3322, 0.366, 0.8011], ["S", "2i", 0.2346, 0.6275, 0.417], ["S", "2i", 0.252, 0.1147, 0.394], ["S", "2i", 0.2526, 0.9383, 0.8612]], "relaxed_in": "r²SCAN", "starting_structure": "a guess, made by putting other elements into another crystal's structure, and relaxing or resizing it with learned potentials"}, "values": {"magnetic_order": "ferromagnetic", "kind_of_order_is_decided_in_this_method": false, "net_moment_μB_per_formula_unit": 3.0, "magnetisation_T": 0.19, "site_moments_μB": {"Ce1": 0.95, "Ce2": 0.96, "Ce3": 0.95}, "list_of_orders": [{"order": "parallel spins", "energy_meV_per_magnetic_atom": 0}, {"order": "spins opposed in all of the Ce1–Ce1 pairs at 4.14 Å, none of the Ce1–Ce3 pairs at 4.21 Å, none of the Ce3–Ce3 pairs at 4.47 Å, none of the Ce1–Ce2 pairs at 4.93 Å, all of the Ce1–Ce3 pairs at 5.42 Å and none at 5.45 Å", "energy_meV_per_magnetic_atom": 0.2}, {"order": "spins opposed in all of the Ce1–Ce1 pairs at 4.14 Å, none of the Ce1–Ce3 pairs at 4.21 Å, all of the Ce3–Ce3 pairs at 4.47 Å, none of the Ce1–Ce2 pairs at 4.93 Å, all of the Ce1–Ce3 pairs at 5.42 Å and none at 5.45 Å", "energy_meV_per_magnetic_atom": 0.4}, {"order": "spins opposed in all of the Ce1–Ce1 pairs at 4.14 Å, all of the Ce1–Ce3 pairs at 4.21 Å, none of the Ce3–Ce3 pairs at 4.47 Å, all of the Ce1–Ce2 pairs at 4.93 Å, all of the Ce1–Ce3 pairs at 5.42 Å and none at 5.45 Å", "energy_meV_per_magnetic_atom": 0.4}]}, "ground_state": {"method": "r²SCAN", "program": "dft", "energy_above_hull_meV_per_atom": 0}, "notes_on_the_results": {"notes": ["By their coarse meshes of k-points, the list's energies can be several meV off.", "The lowest orders that were compared lie within 1 meV per magnetic atom of each other, so in this method the crystal would order only below about 10 K, if at all, unless other pairs of spins couple more strongly.", "The magnetic order is undecided, since the lowest states are too close to rank with confidence. One of them has opposed spins and no net moment, and the values are for another. The pairs that O or S bridges at over 140° are Ce–O–Ce at 4.93 Å (142°); and Ce–S–Ce at 5.52 to 6.05 Å (144 to 172°).", "This is the lowest state found from 42 collinear starts. The list's distances and energies, per Ce, are from rougher runs with fewer k-points, on the structure relaxed from parallel spins. With the full k-points, and relaxed only where that promised a gain, the best other state lies 0.2 meV per Ce higher. The gap depends on the order: in r²SCAN and on the same k-points, another state, with opposed spins and no net moment, has a gap that is 0.08 eV wider. The list leaves out further states, from +0.4 up."]}}